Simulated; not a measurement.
{"formula": "KZnP", "space_group": "P6_3/mmc", "property": "relaxed structure and formation energy", "method": {"name": "r²SCAN", "program": "dft", "known_error": "On compounds other than oxides and halides in our tests, it missed measured formation enthalpies by 0.06 eV per atom and volumes by 1.6% on average. Its competing phases and elements may have used any of our builds. Put on one zero, their energies agreed within 0.13 meV per atom in nine of ten, but about one magnetic run in fifty ended in another state."}, "notes": ["A learned potential took the relaxation's first steps, and DFT finished it. No distortion of lower symmetry was looked for, except any that an order of spins or orbitals brings, so the crystal may be unstable against one.", "The hull is built from a list of measured and predicted phases of these elements, in the same method. Most of those were relaxed by a learned potential and then loosely by DFT, which in a few left the potential's cell as it was.", "The formation energy is relative to bcc K, hcp Zn and black P (measured enthalpies usually start from red P or else from white P, which lies higher).", "The gap in r²SCAN is typically 20 to 30% too narrow, by our tests."], "values": {"formation_energy_eV_per_atom": -0.593, "energy_above_hull_meV_per_atom": 0, "cohesive_energy_eV_per_atom": 2.5, "band_gap_eV": 1.35, "gap_is_direct": true, "least_direct_gap_eV": 1.35, "density_g_per_cm3": 3.1, "volume_Å3_per_atom": 24.16, "magnetic_order": "none", "dimensions_of_bonding": 3, "is_polar": false, "nearest_neighbours_Å": {"Zn–P": 2.34, "K–Zn": 3.45}, "neighbours": {"K": "6 Zn at 3.45 Å, 6 P at 3.45 Å and 6 K at 4.06 Å", "Zn": "3 P at 2.34 Å and 6 K at 3.45 Å [ZnP₃ trigonal plane]", "P": "3 Zn at 2.34 Å and 6 K at 3.45 Å [PZn₃K₆ tricapped trigonal prism]"}, "lowest_mixture_of_other_formulas": [{"formula": "K2Zn5P4", "space_group": "Cmcm", "share_of_atoms": 0.611, "formation_energy_eV_per_atom": -0.46, "structure_is_by_analogy": true}, {"formula": "K4ZnP2", "space_group": "R-3m", "share_of_atoms": 0.389, "formation_energy_eV_per_atom": -0.529, "structure_is_from": "the Materials Project"}], "energy_above_that_mixture_meV_per_atom": -105}, "measured": ["Measured at an unlisted temperature: a = 4.090 Å and c = 10.140 Å (Zeitschrift für Naturforschung B 33, 370, 1978; COD 7221374). The relaxed volume is 1.3% smaller.", "Measured: volume 24.48 Å³/atom (diffraction)."], "structure": {"cell": {"a": 4.061, "c": 10.148}, "sites": [["K", "2a", 0, 0, 0], ["Zn", "2c", "1/3", "2/3", 0.25], ["P", "2d", "1/3", "2/3", 0.75]], "relaxed_in": "r²SCAN", "before_relaxation": {"source": "a measured one from the Crystallography Open Database", "space_group": "P6_3/mmc", "cell": {"a": 4.09, "c": 10.14}, "sites": [["K", "2a", 0, 0, 0], ["Zn", "2c", "1/3", "2/3", 0.25], ["P", "2d", "1/3", "2/3", 0.75]]}}, "notes_on_the_results": {"notes": ["Through its 3 P, Zn shares corners with 6 Zn (Zn–P–Zn 120°). That count leaves out K.", "Another structure of this formula, one built by analogy with a form of KZnAs, in space group P-6m2, lies 7 meV per atom above the crystal.", "The relaxed crystal is itself among the listed phases, one from the Materials Project, and the Materials Project or the COD lists a sample in its space group.", "No moments survive from a start with parallel spins.", "The band gap is direct, at Γ."]}, "run_times": {"relaxation_and_ground_state": ["r²SCAN single point, 2 runs (6 atoms): 6 s (108 k-points, spin-polarised) and 6 s (324 k-points) on 4 vCPUs (AMD EPYC).", "r²SCAN relaxation (6 atoms, 108 k-points, 5 steps): 6 s on 4 vCPUs (AMD EPYC).", "r²SCAN single point with band energies, 2 runs (6 atoms, 108 k-points): 4 s (bands at 3 k-points) and 6 s (bands at 48 k-points) on 4 vCPUs (AMD EPYC).", "Together these used 1.9 vCPU-minutes."]}}